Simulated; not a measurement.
{"formula": "Ca2AuZn2P3", "space_group": "P6_3/mmc", "property": "orbital make-up of the electronic states", "method": {"name": "r²SCAN, with Löwdin's projections of the states", "program": "our DFT code", "known_error": "In our tests on 61 crystals, our DFT code and VASP agreed within 0.05 eV on a centre and 1 point on a share nine times in ten, but another choice of orbitals often changes a share by 10 to 60% of itself, and typically moves a centre by 0.1 eV, or by 0.3 for an early metal's d and 0.7 for a metal's p."}, "notes": ["Our DFT code projects the states on free atoms' orbitals, made orthogonal by Löwdin's method, and our own script averages over energy, so counts and shares are approximate.", "A shell's centre is the mean energy of the middle 80% of its filled states, over all its element's atoms, and its marks are the means around their 10% and 90% points. Its count includes its share of the bonds, so a formally empty shell has one too.", "In our tests against measurement (in arXiv:1505.05245 and arXiv:2007.11150), r²SCAN put the d states of Zn and Cd 1.6 to 3.2 eV too high.", "Energies are from the Fermi level, and states are counted down to −12 eV, or −17 for Zn 3d and P 3p. A shell may have gaps between its marks, so its centre is a mean and needn't be a level. Weight in a distant band can pull a mark far out, and the centre too.", "Densities of states are of both spins, and are converged to about 5%, except beside narrow peaks and in dips. Those at the Fermi level are averaged over about 0.1 eV, so beside a steep edge they take in its tail.", "The empty d shell of Ca is projected on for the shares, and not for the counts.", "The d shell of Ca is wide enough to take in part of the neighbours' states, so its weight at the Fermi level can be too high.", "These states are calculated without spin–orbit coupling, which would split Au 5d."], "caution": "Some of these results are doubtful; see the notes after them.", "values": {"filled_shells": {"Au 5d": {"electrons_per_atom": 9.4, "centre_eV": -6.17, "lower_mark_eV": -7.5, "upper_mark_eV": -4.0}, "Zn 3d": {"electrons_per_atom": 10.0, "centre_eV": -8.43, "lower_mark_eV": -8.7, "upper_mark_eV": -8.1}, "P 3p": {"electrons_per_atom": 4.7, "centre_eV": -3.95, "lower_mark_eV": -7.3, "upper_mark_eV": -2.0}}, "states_at_the_fermi_level_per_eV_per_atom": 0.064, "mean_states_per_eV_per_atom_in_ranges_from_the_fermi_level": {"−1.5 to 0 eV": 0.043, "−0.3 to 0 eV": 0.027, "0 to 0.3 eV": 0.18, "0 to 1.5 eV": 0.32}, "shares_at_the_fermi_level_percent": {"Ca 3d": 33, "P 3p": 22, "Au 5d": 5, "Zn 3d": 1, "the rest": 40}, "states_at_the_fermi_level_per_eV_per_atom_of_its_element": {"Ca 3d": 0.084, "Au 5d": 0.025, "Zn 3d": 0.002, "P 3p": 0.037}}, "structure": {"cell": {"a": 4.14, "c": 21.458}, "sites": [["Ca", "4e", 0, 0, 0.1556], ["Au", "2c", "1/3", "2/3", 0.25], ["Zn", "4f", "1/3", "2/3", 0.5422], ["P", "2d", "1/3", "2/3", 0.75], ["P", "4f", "1/3", "2/3", 0.0736]], "relaxed_in": "r²SCAN", "starting_structure": "a calculated one, made by putting other elements into a structure from the Materials Project or the Crystallography Open Database and relaxing it with the learned potential PET-OMat"}, "ground_state": {"method": "r²SCAN", "program": "our DFT code", "energy_above_hull_meV_per_atom": 23, "magnetic_order": "none"}, "notes_on_the_results": {"notes": ["Within 1.5 eV of the Fermi level the density of states, per eV and atom and averaged over about 0.1 eV, is highest (0.45) at +0.55 eV. Within 1.5 eV of the Fermi level it is lowest (0.025) at −0.15 eV.", "The rest of the states lies in shells that aren't named, such as most elements' outer s, or in no orbital, as between the atoms. At the Fermi level it is so large that the named shells are a poor description. Most metals' empty p shells aren't projected on, so their neighbours' counts and shares take in part of that weight.", "The remaining notes are on the crystal's structure and ground state.", "The ground state's bands, in r²SCAN, touch or overlap only slightly, and that functional can close a real gap."]}, "run_times": {"this_property": ["Our DFT code, r²SCAN single point with density of states, 2 runs (16 atoms, 300 k-points, 972-point k-mesh for the density of states): 19 to 31 s each on 16 vCPUs (AMD EPYC).", "Of these, the runs added for the analysis of the shells (methods run: r²SCAN) used 8.3 vCPU-minutes.", "Of these, the runs added for the analysis of the Fermi level (methods run: r²SCAN) used 5.1 vCPU-minutes.", "A calculation may also rest on runs that weren't added for it."]}}